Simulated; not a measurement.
{"formula": "Pt2Cu3Au3", "space_group": "Immm", "property": "Mössbauer parameters", "of": {"nucleus": "197Au"}, "method": {"name": "r²SCAN", "program": "dft", "known_error": "Those of linear gold(I) were 11 to 38% too small, and those of square-planar gold(III) up to 1.9 mm/s off, most of all where the measured one is near zero."}, "notes": ["Spin–orbit coupling is left out, which can move the gradients at and beside Pt and Au. In our tests it moved some heavy elements' by next to nothing, and Bi's in Bi₂Se₃ by over half.", "Where the asymmetry is near 1, the signs and Vzz's axis say little."], "values": {"sites": {"Au1": {"isomer_shift_mm_per_s": null, "quadrupole_splitting_mm_per_s": 1.26, "Vzz_1e21_V_per_m2": 11.8, "asymmetry": 0.27, "Vzz_axis": "along a"}, "Au2": {"isomer_shift_mm_per_s": null, "quadrupole_splitting_mm_per_s": 0.83, "Vzz_1e21_V_per_m2": 6.85, "asymmetry": 0.95, "Vzz_axis": "along a"}}}, "structure": {"cell": {"a": 3.727, "b": 4.012, "c": 15.847}, "sites": [["Pt", "4i", 0, 0, 0.2528], ["Cu", "2a", 0, 0, 0], ["Cu", "4j", 0.5, 0, 0.3711], ["Au", "2c", 0.5, 0.5, 0], ["Au", "4j", 0.5, 0, 0.1214]], "relaxed_in": "r²SCAN", "starting_structure": "a calculated one from the Alexandria database"}, "ground_state": {"method": "r²SCAN", "program": "dft", "energy_above_hull_meV_per_atom": 56, "magnetic_order": "none"}, "notes_on_the_results": {"notes": ["The parameters are for atoms at rest. Velocities are for the γ ray of 77.3 keV. The splitting has the sign of eQVzz, for the ground level's tabulated quadrupole moment Q of +547 mb (Stone, IAEA, INDC(NDS)-0833, 2021). A site's number counts its element's sites in the structure's order.", "At Au1 the isomer shift comes out as +1.12 mm/s.", "At Au2 the isomer shift comes out as +0.96 mm/s.", "By Löwdin's projections in the DFT code, Au1's d orbitals hold 9.75 electrons, and dxy + dx²−y² − (dxz + dyz)/2 − dz² is −0.02, with z along the axis of Vzz; Au2's d orbitals hold 9.72 electrons, and dxy + dx²−y² − (dxz + dyz)/2 − dz² is −0.02, with z along the axis of Vzz. These counts move charge from anions to cations, so they compare only between sites with like neighbours, and to about 0.03 electron. A positive imbalance makes Vzz more positive, but uneven p orbitals, which aren't counted, often outweigh it.", "The isomer shift is against a source in Pt, from the density at the nucleus by a straight line that is fitted to the measured shifts of 12 sites. It misses those by nearly a fifth of their range, so the shift isn't given as a value."]}, "run_times": {"this_property": ["r²SCAN single point with electric field gradients (8 atoms, 3,456 k-points): 71 s on 4 vCPUs (Intel Xeon).", "r²SCAN single point with electric field gradients on a coarser k-mesh as a check (8 atoms, 1,600 k-points): 42 s on 4 vCPUs (Intel Xeon).", "r²SCAN single point (8 atoms, 720 k-points): 63 s on 4 vCPUs (Intel Xeon).", "Together these used 12 vCPU-minutes."]}}